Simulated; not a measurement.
{"formula": "C11H16N2O6Zn", "space_group": "P1", "property": "orbital make-up of the electronic states", "method": {"name": "r²SCAN+rVV10, with Löwdin's projections of the states", "program": "our DFT code", "known_error": "In our tests on 61 crystals, our DFT code and VASP agreed within 0.05 eV on a centre and 1 point on a share nine times in ten, but another choice of orbitals often changes a share by 10 to 60% of itself, and typically moves a centre by 0.1 eV, or by 0.3 for an early metal's d and 0.7 for a metal's p."}, "notes": ["Our DFT code projects the states on free atoms' orbitals, made orthogonal by Löwdin's method, and our own script averages over energy, so counts and shares are approximate.", "A shell's centre is the mean energy of the middle 80% of its filled states, over all its element's atoms, and its marks are the means around their 10% and 90% points. Its count includes its share of the bonds, so a formally empty shell has one too.", "What a shell has below the lowest energy that is counted, as in the 2s bands of N, O and F, is left out, so its count can be short.", "In our tests against measurement (in arXiv:1505.05245 and arXiv:2007.11150), r²SCAN put the d states of Zn and Cd 1.6 to 3.2 eV too high.", "Energies are from the valence-band top, and states are counted down to −12 eV, or −17 for Zn 3d. A shell may have gaps between its marks, so its centre is a mean and needn't be a level. Weight in a distant band can pull a mark far out, and the centre too.", "The shares of the highest filled and the lowest empty state are means over any states that are degenerate with them. Those within 0.3 eV can differ, since a flatter band nearby can outweigh that state.", "The rest of the states lies in shells that aren't named, such as most elements' outer s, or in no orbital, as between the atoms. Most metals' empty p shells aren't projected on, so their neighbours' counts and shares take in part of that weight.", "The remaining notes are on the crystal's structure and ground state.", "The gap in r²SCAN+rVV10 is typically 20 to 30% too narrow, by our tests."], "values": {"filled_shells": {"N 2p": {"electrons_per_atom": 3.7, "centre_eV": -4.17, "lower_mark_eV": -9.0, "upper_mark_eV": -0.6}, "H 1s": {"electrons_per_atom": 0.6, "centre_eV": -5.38, "lower_mark_eV": -9.5, "upper_mark_eV": -2.1}, "Zn 3d": {"electrons_per_atom": 10.0, "centre_eV": -3.94, "lower_mark_eV": -5.4, "upper_mark_eV": -2.1}, "C 2p": {"electrons_per_atom": 2.7, "centre_eV": -4.67, "lower_mark_eV": -8.9, "upper_mark_eV": -1.1}, "O 2p": {"electrons_per_atom": 4.9, "centre_eV": -3.19, "lower_mark_eV": -7.3, "upper_mark_eV": -0.4}}, "shares_within_0.3_eV_of_the_valence_band_top_percent": {"O 2p": 71, "N 2p": 9, "C 2p": 8, "Zn 3d": 5, "H 1s": 3, "the rest": 3}, "shares_within_0.3_eV_of_the_conduction_band_bottom_percent": {"C 2p": 66, "N 2p": 24, "H 1s": 4, "O 2p": 1, "the rest": 5}, "shares_of_the_highest_filled_state_percent": {"O 2p": 52, "N 2p": 22, "C 2p": 10, "Zn 3d": 7, "H 1s": 5, "the rest": 4}, "shares_of_the_lowest_empty_state_percent": {"C 2p": 65, "N 2p": 23, "H 1s": 5, "O 2p": 1, "the rest": 6}}, "structure": {"cell": {"a": 6.108, "b": 6.914, "c": 8.677, "alpha": 101.89, "beta": 104.39, "gamma": 112.24}, "sites": [["N", "1a", -0.0018, 0.0041, 0], ["N", "1a", 0.3488, 0.6954, 0.3934], ["H", "1a", 0.0405, 0.2438, 0.8786], ["H", "1a", 0.113, 0.57, 0.2154], ["H", "1a", 0.1634, 0.0605, 0.8185], ["H", "1a", 0.1299, 0.6432, 0.5428], ["H", "1a", 0.1507, 0.2295, 0.3344], ["H", "1a", 0.1828, -0.0161, 0.3172], ["H", "1a", 0.3468, 0.2976, 0.1199], ["H", "1a", 0.4494, 0.6494, 0.9764], ["H", "1a", 0.4438, 0.4433, 0.8469], ["H", "1a", 0.4912, 0.8565, 0.8123], ["H", "1a", 0.598, 0.7632, 0.2665], ["H", "1a", 0.6519, 0.1971, 0.4224], ["H", "1a", 0.6343, 0.436, 0.4053], ["H", "1a", 0.8255, 0.3774, 0.1152], ["H", "1a", 0.8781, 0.047, 0.047], ["H", "1a", 0.9843, 0.9833, 0.5288], ["Zn", "1a", 0.8973, 0.6668, 0.9552], ["C", "1a", 0.0028, 0.0694, 0.8477], ["C", "1a", 0.2594, 0.1303, 0.1265], ["C", "1a", 0.2671, 0.1494, 0.307], ["C", "1a", 0.3218, 0.7217, 0.5435], ["C", "1a", 0.414, 0.0128, 0.0811], ["C", "1a", 0.5257, 0.8408, 0.6951], ["C", "1a", 0.5385, 0.2856, 0.4332], ["C", "1a", 0.5675, 0.3587, 0.6169], ["C", "1a", 0.5835, 0.7883, 0.3906], ["C", "1a", 0.7698, 0.9348, 0.6924], ["C", "1a", 0.7973, 0.908, 0.5356], ["O", "1a", 0.2934, 0.8041, 0.0074], ["O", "1a", 0.3779, 0.2915, 0.6587], ["O", "1a", 0.5334, 0.5532, 0.9646], ["O", "1a", 0.6474, 0.1225, 0.1212], ["O", "1a", 0.795, 0.4906, 0.7182], ["O", "1a", 0.9667, 0.4939, 0.1023]], "relaxed_in": "r²SCAN+rVV10", "starting_structure": "a measured one from the Crystallography Open Database"}, "ground_state": {"method": "r²SCAN+rVV10", "program": "our DFT code", "energy_above_hull_meV_per_atom": 128, "magnetic_order": "none"}, "run_times": {"this_property": ["Our DFT code, r²SCAN+rVV10 single point with density of states (36 atoms, 80 k-points, 693-point k-mesh for the density of states): 1.7 min on 16 vCPUs (AMD EPYC)."]}}